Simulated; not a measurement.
{"formula": "RhGe", "space_group": "Pnma", "property": "electric field gradients and quadrupole couplings", "method": {"name": "r²SCAN", "program": "dft", "known_error": "In our tests on 74 crystals, 83 quadrupole couplings of various elements lay typically 10% from the measured ones, and within 25% four times in five, though small ones can be far off."}, "notes": ["The gradients are for atoms at rest. Vzz is the tensor's principal value of largest size. A coupling is the size of eQVzz/h, for the isotope's tabulated quadrupole moment Q (Stone, IAEA, INDC(NDS)-0833, 2021)."], "caution": "Some of these results are doubtful; see the notes after them.", "structure": {"cell": {"a": 5.653, "b": 3.336, "c": 6.411}, "sites": [["Rh", "4c", 0.0044, 0.25, 0.204], ["Ge", "4c", 0.1926, 0.25, 0.5664]], "relaxed_in": "r²SCAN", "starting_structure": "a measured one from the Crystallography Open Database"}, "values": {"sites": {"Rh": {"Vzz_1e21_V_per_m2": 6.09, "asymmetry": 0.12}, "Ge": {"Vzz_1e21_V_per_m2": -8.12, "asymmetry": 0.18, "Vzz_axis": "at 18° to its shortest bond (to Rh)", "isotope": "73Ge", "quadrupole_coupling_size_MHz": 38.5, "highest_NQR_line_MHz": 6.4}}}, "ground_state": {"method": "r²SCAN", "program": "dft", "energy_above_hull_meV_per_atom": 0, "magnetic_order": "none"}, "notes_on_the_results": {"notes": ["By Löwdin's projections, Ge's p orbital along the axis of Vzz holds 0.98 electrons, and the two across it 0.85 each on average. These counts move charge from anions to cations, so they compare only between sites with like neighbours, and to about 0.03 electron. So small an imbalance says little about the gradient.", "At Rh, a coarser mesh of k-points may change the gradient by up to a quarter, or by 0.04 × 10²¹ V/m² where it is small."]}, "run_times": {"this_property": ["r²SCAN single point with electric field gradients, 2 runs (8 atoms): 8 s (1,456 k-points) and 14 s (3,060 k-points) on 16 vCPUs (AMD EPYC).", "r²SCAN single point (8 atoms, 756 k-points): 22 s on 4 vCPUs (AMD EPYC).", "Together these used 7.3 vCPU-minutes."]}}